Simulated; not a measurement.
{"formula": "Cu2GeS3", "space_group": "Cc", "property": "relaxed structure and ground state", "method": {"name": "AM05", "program": "VASP 6.6.1", "in_general": "The crystal is relaxed with density functional theory in VASP, a plane-wave PAW code, using AM05, a GGA functional, with spin. DFT starts from a learned potential's guess (PET-MAD or PET-OMat) where that lies near the starting structure, and from the starting structure too where the guess goes far. A few collinear magnetic orders are tried wherever a moment survives, and the relaxation keeps the starting symmetry unless such an order lowers it. All this is at 0 K, for perfectly ordered crystals, without zero-point energy, spin–orbit coupling, a Hubbard U or long-range dispersion forces. VASP gives the energies, forces and stresses, and our own optimiser moves the atoms and the cell, with the stress corrected for the finite cutoff."}, "structure": {"cell": {"a": 6.393, "b": 11.142, "c": 6.427, "beta": 109.12}, "sites": [["Cu", "4a", 0, 0.0838, 0], ["Cu", "4a", 0.0071, 0.2529, 0.5001], ["Ge", "4a", 0.0213, 0.412, 0.0192], ["S", "4a", 0.379, 0.0834, 0.1315], ["S", "4a", 0.3821, 0.2493, 0.6288], ["S", "4a", 0.3887, 0.4147, 0.1263]], "relaxed_in": "AM05", "starting_structure": "a calculated one from the Materials Project", "before_relaxation": {"space_group": "Cc", "cell": {"a": 6.418, "b": 11.203, "c": 6.44, "beta": 109.07}, "sites": [["Cu", "4a", 0, 0.085, 0], ["Cu", "4a", 0.0053, 0.2519, 0.5002], ["Ge", "4a", 0.0206, 0.4126, 0.0192], ["S", "4a", 0.3801, 0.0823, 0.1335], ["S", "4a", 0.3818, 0.2471, 0.6272], ["S", "4a", 0.3846, 0.4156, 0.1247]]}}, "values": {"volume_Å3_per_atom": 18.02, "density_g_per_cm3": 4.54, "band_gap_eV": 0.19, "least_direct_gap_eV": 0.21, "magnetic_order": "none"}, "notes_on_the_results": {"notes": ["Relaxed Cu₂GeS₃: space group Cc, 12 atoms in the primitive cell, 18.02 Å³ per atom, 4.54 g/cm³", "Neighbours: Cu1 has 4 S (2 at 2.26, 1 at 2.27 and 1 at 2.29 Å) [CuS₄ tetrahedron]. Cu2 has 4 S (2 at 2.26 and 2 at 2.27 Å) [CuS₄ tetrahedron]. Ge has 4 S (2 at 2.22, 1 at 2.33 and 1 at 2.36 Å) [GeS₄ tetrahedron, angles 105 to 114°]. S1 has 2 Cu at 2.27 and 2.29 Å and 2 Ge at 2.33 and 2.36 Å. S2 has 1 Ge at 2.22 Å and 3 Cu (2 at 2.26 and 1 at 2.27 Å). S3 has 1 Ge at 2.22 Å and 3 Cu (2 at 2.26 and 1 at 2.27 Å). The shortest Cu–Ge distance is 3.57 Å, Cu–Cu 3.64 Å and Ge–Ge 3.76 Å.", "Elemental S couldn't be calculated in AM05, so there is no formation energy.", "Magnetism: no moments survive from a start with parallel spins.", "Band gap (AM05): 0.19 eV, indirect, from a point near k = (0.06, 0.02, −0.01) to Γ. At their nearest, the two edges' k-points lie 0.06 Å⁻¹ apart. The least direct gap is 0.21 eV, at Γ. Here k is in the reciprocal axes of the conventional cell."]}, "run_times": {"this_calculation": ["VASP, AM05 single point, 3 runs (12 atoms): from 37 s (3×3×3 k-mesh, spin-polarised, light settings) to 90 s (96 k-points) on 16 vCPUs, summing to 3.1 min.", "The learned potential PET-OMat, finite-difference Hessian to precondition DFT's relaxation (12 atoms): 7 s on 4 vCPUs (AMD EPYC).", "VASP, AM05 relaxation (12 atoms, 45 k-points, 3 steps): 2.1 min on 16 vCPUs (AMD EPYC).", "VASP, AM05 single point with band energies (12 atoms, 96 k-points, bands at 240 k-points): 4.7 min on 16 vCPUs (AMD EPYC).", "Together these used 2.6 vCPU-hours."]}}